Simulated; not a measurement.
{"formula": "Tb2SiO4Se", "space_group": "Pbcm", "property": "lattice thermal conductivity", "of": {"temperature_K": 600}, "method": {"name": "the phonons' Boltzmann equation with three-phonon, four-phonon and isotope scattering, and wave-like tunnelling between branches, on forces from r²SCAN", "program": "Our DFT code, phono3py 4.13 and FourPhonon 1.3, with our own scripts for the force constants", "known_error": "In our test of r²SCAN near 300 K on 44 crystals that are bonded in three dimensions, it lay typically 13% above single crystals' measured values and 50% above polycrystals', and one in ten was off by a factor of 2."}, "notes": ["The conductivity is a mean over directions, for the perfect lattice as it is at 0 K, whether or not that survives to this temperature.", "The force constants were fitted to the forces in 46 randomly displaced supercells, with Born charges found by perturbation theory in our DFT code with r²SCAN.", "The strongest bonds set the cubic forces' share, which says little of a loosely held atom.", "The carriers' medians are weighted by the heat that each mode carries, and that of the free path needn't be the product of the other two. These medians follow whichever modes still carry the heat, so more scattering can raise them.", "Branches are counted from the lowest at each wavevector.", "The phonons' mesh has 147 wavevectors, and a listed mode's share of the heat is that of all its equivalent wavevectors together. The modes nearest Γ also stand for the longer waves that the mesh misses, so their shares, and those of the lowest frequencies, depend on the mesh.", "Tunnelling between branches is in the conductivity, and is left out of the shares of the heat and of the medians.", "The 4f levels of Tb, which scatter phonons and hold heat in a real crystal, are left out.", "An element's sites are numbered in the order in which the structure lists them.", "Wavevectors q are in the reciprocal axes of the conventional cell.", "Our tests of these vibrations against measurement had no crystal with a partly filled 4f shell in the core.", "The remaining notes are on the crystal's structure and ground state.", "Tb is calculated as trivalent, with its 4f electrons held in the core, so their moment and levels are left out. Its PAW file is pslibrary's, regenerated with an added f projector that was set by agreement with VASP.", "Tb's filled 4f level can really lie above the anions' bands, and narrow the gap greatly.", "The gap in r²SCAN is usually too narrow, unless a real 4f level lies inside it."], "structure": {"cell": {"a": 6.026, "b": 6.965, "c": 10.8}, "sites": [["Tb", "4c", 0.1079, 0.25, 0], ["Tb", "4d", 0.3691, 0.5302, 0.25], ["Si", "4c", 0.6122, 0.25, 0], ["O", "8e", 0.2254, 0.57, 0.0321], ["O", "8e", 0.4465, 0.239, 0.62], ["Se", "4d", 0.0763, 0.8773, 0.25]], "relaxed_in": "r²SCAN", "starting_structure": "a measured one from the Crystallography Open Database"}, "values": {"conductivity_W_per_m_K": 1.6, "conductivity_by_axis_W_per_m_K": {"a": 1.4, "b": 2.1, "c": 1.3}, "isotopically_pure_conductivity_W_per_m_K": 1.6, "conductivity_in_100_nm_grains_W_per_m_K": 1.4, "conductivity_by_axis_within_one_100_nm_grain_W_per_m_K": {"a": 1.2, "b": 1.8, "c": 1.2}, "frequency_below_which_heat_is_carried_in_100_nm_grains_cm-1": {"50%": 70, "90%": 372}, "percent_of_heat_by_the_lowest_three_branches_in_100_nm_grains": 45, "lattice_thermal_diffusivity_mm2_per_s": 0.6, "isochoric_heat_capacity_MJ_per_m3_K": 2.67, "heat_carriers": {"median_free_path_nm": 6.2, "median_speed_km_per_s": 2.2, "median_lifetime_ps": 3.5, "percent_of_heat_capacity_that_carries_half_the_heat": 0.95}, "frequency_below_which_heat_is_carried_cm-1": {"50%": 54, "90%": 332}, "percent_of_heat_by_frequency_cm-1": {"0 to 50": 45, "50 to 100": 25, "100 to 150": 11, "150 to 200": 5, "200 to 250": 1, "250 to 300": 2, "300 to 350": 3, "350 to 400": 1, "400 to 450": 1, "450 to 500": 2, "over 500": 4}, "percent_of_heat_by_branch": {"1": 18, "2": 21, "3": 14, "4": 2, "5": 2, "6": 3, "7 to 96": 40}, "modes_that_carry_the_most_heat": [{"branch": 3, "at": "q = (0, 1/7, 0)", "equivalent_wavevectors": 2, "frequency_cm-1": 38, "speed_km_per_s": 5.3, "lifetime_ps": 14, "percent_of_heat": 5.7}, {"branch": 3, "at": "q = (1/7, 0, 0)", "equivalent_wavevectors": 2, "frequency_cm-1": 41, "speed_km_per_s": 4.6, "lifetime_ps": 11, "percent_of_heat": 4.0}, {"branch": 1, "at": "q = (0, 1/7, 0)", "equivalent_wavevectors": 2, "frequency_cm-1": 20, "speed_km_per_s": 2.8, "lifetime_ps": 30, "percent_of_heat": 3.1}, {"branch": 2, "at": "q = (1/7, 1/7, 0)", "equivalent_wavevectors": 4, "frequency_cm-1": 32, "speed_km_per_s": 2.8, "lifetime_ps": 13, "percent_of_heat": 2.9}, {"branch": 2, "at": "q = (0, 1/7, 0)", "equivalent_wavevectors": 2, "frequency_cm-1": 21, "speed_km_per_s": 3.1, "lifetime_ps": 22, "percent_of_heat": 2.9}, {"branch": 2, "at": "q = (1/7, 0, 0)", "equivalent_wavevectors": 2, "frequency_cm-1": 24, "speed_km_per_s": 2.9, "lifetime_ps": 18, "percent_of_heat": 2.5}, {"branch": 2, "at": "q = (0, 0, 1/3)", "equivalent_wavevectors": 2, "frequency_cm-1": 29, "speed_km_per_s": 2.6, "lifetime_ps": 15, "percent_of_heat": 2.5}, {"branch": 2, "at": "q = (0, 1/7, 1/3)", "equivalent_wavevectors": 4, "frequency_cm-1": 39, "speed_km_per_s": 3.0, "lifetime_ps": 7.0, "percent_of_heat": 2.3}], "heat_capacity_weighted_anharmonic_linewidth_percent_of_frequency": 3.5, "cubic_forces_at_classical_thermal_displacements_percent_of_harmonic": 20, "four_phonon_percent_of_heat_carrying_phonons_scattering": 9, "tunnelling_percent_of_conductivity": 23}, "ground_state": {"method": "r²SCAN", "program": "our DFT code", "energy_above_hull_meV_per_atom": 0, "magnetic_order_without_4f_moments": "none"}, "notes_on_the_results": {"notes": ["The conductivity would be 8% higher without four-phonon scattering, and unchanged in the relaxation-time approximation.", "Our own correction for the longest sound waves, which phono3py's mesh samples poorly, gives 11% of the conductivity.", "The grains' walls are taken to scatter every phonon. The conductivity in grains includes 0.37 W/(m K) of tunnelling, which was calculated again with the walls' scattering added to the modes' widths. The values by axis within one grain include tunnelling.", "Tunnelling isn't calculated again for the mean values without four-phonon scattering and with one isotope of each element, but is held at 0.37 W/(m K).", "By the fitted force constants, the lowest optical mode at Γ is 48 cm⁻¹, with 84% of its kinetic energy on Tb (82% on Tb1); and the lowest mode of the waves that double the cell, at q = (0, 0, 1/2), is 42 cm⁻¹, moving the atoms mostly along b, with 69% of its kinetic energy on Tb (45% on Tb1 and 24% on Tb2), 15% on Se and 11% on O. A mode can be low because its atoms are heavy, so these shares needn't show which atom is held most loosely.", "A separate calculation of its harmonic spectrum, by frozen waves, found no imaginary mode at its own wavevectors."]}, "run_times": {"this_property": ["Drawing of randomly displaced supercells: 2 s on 4 vCPUs (AMD EPYC).", "Our DFT code, r²SCAN single point, 50 runs: from 12 s (96 atoms, 2 k-points) to 70 s (160 atoms, 6 k-points) on 16 vCPUs (AMD EPYC), summing to 22 min.", "Our DFT code, r²SCAN DFPT permittivity and Born charges with their ground state (32 atoms, 24 k-points, 192-point k-mesh for the field's response in a reduced basis): 6.2 min on 16 vCPUs (AMD EPYC).", "phono3py and FourPhonon, phonon Boltzmann transport with three-phonon scattering and randomly sampled four-phonon processes, after a fit of force constants to given forces (32 atoms, 147 three-phonon q-points): 8.3 min on 16 vCPUs (AMD EPYC).", "Together these used 9.8 vCPU-hours."]}}